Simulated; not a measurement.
{"formula": "Sr4Hf3SnO12", "space_group": "P-1", "property": "point defect", "of": {"defect": "Pm on Sr's site", "site": ["Sr", "2i", 0.0061, 0.5249, 0.2511]}, "method": {"name": "r²SCAN supercell at one k-point, searched from several starting structures in PBEsol, corrected for its size, and set against HSE06's band edges, with the 4f electrons of Pm held in the core, as many as Pm³⁺ has", "program": "VASP 6.6.1, with our DFT code for the band edges and the permittivity, and pydefect 0.10.1 for the correction", "known_error": "This sort of defect wasn't checked systematically, but donors' levels deeper than 0.1 eV were 0.4 eV from measured ones on average, and anion vacancies' 0.6 eV; any level at which the 4f shell of Pm gains or loses an electron is missing, and so is any charge that needs one; formation energies were 0.5 eV off for Schottky and Frenkel pairs, nearly all in halides, and a like calculation of neutral oxygen vacancies was 0.8 eV off."}, "notes": ["Charges from +1 to −1 were calculated, in a supercell of 80 atoms whose images lie 11.5 Å apart. There, at one mean-value k-point, away from Γ, VASP relaxed twelve defect structures with PBEsol, and then, with r²SCAN, the best at each charge that the defect held. A relaxation stops, often at its first step in the second functional, once it is predicted to gain under 4 meV more in the first or 8 meV in the second, and that gain is counted. One that runs out of steps may have up to 50 meV left. The size correction (after Kumagai and Oba) uses a static permittivity of 23 to 28 by axis. Of two sites it is on the one that is lowest at a charge of +1, by 0.01 eV in PBEsol. Its other charges were started only there, and on another site its levels may differ.", "The 4f electrons of Pm are held in the core, so any band edge, level or trapping that they would bring is left out.", "The remaining notes are on the crystal's structure and ground state.", "The gap in r²SCAN is typically 20 to 30% too narrow, by our tests."], "caution": "Some of these results are doubtful; see the notes after them.", "values": {"host_band_gap_eV": 5.93, "stable_charges": null, "transition_levels": [{"charges": "+1/0", "above_valence_band_eV": null, "below_conduction_band_eV": null}, {"charges": "0/-1", "above_valence_band_eV": null, "below_conduction_band_eV": null}], "formation_energy_with_fermi_level_at_valence_band_top_eV": {"+1": -2.92, "0": null, "-1": 7.18}, "formation_energy_with_fermi_level_in_mid_gap_eV": 0.04, "growth_for_these_energies": {"favours_the_defect": "most", "chemical_potentials_from_elements_at_0_K_eV": {"Pm": -4.5, "Sr": -3.15}, "in_equilibrium_with": ["elemental Sn", "solid SrHfO₃ from the Materials Project", "solid Pm₂O₃ from the Materials Project", "solid Pm₂Sn₂O₇ (structure by analogy)"]}, "unpaired_electrons_outside_4f_shells": {"+1": 0, "0": 1, "-1": 0}}, "structure": {"cell": {"a": 5.757, "b": 5.779, "c": 8.146, "alpha": 90.03, "beta": 90.02, "gamma": 90.03}, "sites": [["Sr", "2i", 0.0061, 0.5249, 0.2511], ["Sr", "2i", 0.4955, 0.0256, 0.2514], ["Hf", "1a", 0, 0, 0], ["Hf", "1b", 0, 0, 0.5], ["Hf", "1e", 0.5, 0.5, 0], ["Sn", "1h", 0.5, 0.5, 0.5], ["O", "2i", 0.0668, 0.0145, 0.7498], ["O", "2i", 0.215, 0.285, 0.035], ["O", "2i", 0.2227, 0.2787, 0.4638], ["O", "2i", 0.2792, 0.7775, 0.4647], ["O", "2i", 0.2851, 0.7848, 0.0346], ["O", "2i", 0.4323, 0.5134, 0.749]], "relaxed_in": "r²SCAN", "starting_structure": "a guess, made by putting other elements into another crystal's structure, and relaxing or resizing it with learned potentials"}, "ground_state": {"method": "r²SCAN", "program": "our DFT code", "energy_above_hull_meV_per_atom": 0, "magnetic_order": "none"}, "notes_on_the_results": {"notes": ["Aligned by the mean electrostatic potential, HSE06's valence-band top lies 0.75 eV below r²SCAN's, and its conduction-band bottom 0.25 eV above r²SCAN's, whose gap is 4.93 eV with the supercell's settings. These values leave out spin–orbit coupling, which hardly changes the ground state's gap. Unless it is said below, a deep level stays put while those edges move, so its depth changes by that edge's shift.", "The charges' crossing (+1/−1) lies 5.05 eV above the valence-band top.", "At a charge of +1, it has 8 O at 2.42 to 2.83 Å, where Sr had 8 O at 2.53 to 2.90 Å. At a charge of −1, it has 8 O at 2.24 to 2.77 Å, where Sr had 8 O at 2.53 to 2.90 Å. At a charge of 0 the defect has the localised electron. 38% of its orbital is on one Sn, with 43% in all on six O nearby. The Sn's 6 bonds to O, of 2.06 to 2.10 Å, lengthen by between 0.09 and 0.18 Å.", "The following capture's numbers are only for information, and aren't settled, since the energy of one of its two charges isn't. At a charge of 0 the defect can capture a hole from the valence-band top, which frees 4.93 eV. The atoms then move, by 2.3 amu^½ Å in mass-weighted distance, and give 1.46 eV to phonons, so the emission peaks at 3.48 eV. Of that relaxation, 0.35 eV is the correction for the cell's size, mostly for the ions' polarisation beyond it. The motion and its forces are only those within the cell. By the forces that set off that motion, the phonons' mean energy is 73 meV, and so the Huang–Rhys factor is 20. That makes the band 0.77 eV wide at half its height in the cold, and 0.82 eV at 300 K. The two states' parabolas cross 2.1 eV up, which is the classical barrier to capture without light. Any error in HSE06's gap passes into these energies.", "At a charge of 0 the electron is loosely trapped. In our tests such ones came out up to 1.1 eV deeper than in HSE06, so that charge's energy and levels aren't settled.", "These numbers aren't settled, and are only for information. The charges that came out stable are +1, 0 and −1. With the Fermi level at the valence-band top, the formation energy came out at 2.01 eV at a charge of 0. A localised carrier's energy is from an orbital of the distorted cell without it, and moves with its band edge from r²SCAN to HSE06. Counted from the valence-band top, the runs put the level (+1/0) at 4.93 eV and the level (0/−1) at 5.17 eV.", "O₂ is taken as no richer than at 1000 K and 1 bar, and all else is at 0 K. With the Fermi level less than 2.92 eV above the valence-band top its energy is below zero, so it would form until it had pushed the Fermi level back.", "Only the nearest neighbours are listed, so longer bonds may be left out. HSE06 often makes so wide a gap too narrow, by a few tenths of an eV or, in the widest, by over 2 eV, so levels may lie further from one edge or both than is given, and one just inside the true gap may be missed. The edges' error also passes into the formation energies of charged states, and of those with a shallow or localised carrier."]}, "run_times": {"this_property": ["Our DFT code, r²SCAN single point (20 atoms, 36 k-points): 15 s on 4 vCPUs (Intel Xeon).", "Our DFT code, HSE06 single point with band energies (20 atoms, 24 k-points, bands at 2 k-points): 1.9 min on 16 vCPUs (AMD EPYC).", "Our DFT code, r²SCAN single point with band energies (20 atoms, 64 k-points, bands at 4 k-points): 11 s on 16 vCPUs (AMD EPYC).", "Our DFT code, r²SCAN DFPT Γ-point phonons, permittivity and Born charges with their ground state (20 atoms, 36 k-points, further k-points of its own for the field's response): 65 s on 16 vCPUs (AMD EPYC).", "pydefect, finite-size charge corrections, 17 runs: 2 to 4 s each on 4 vCPUs (AMD EPYC), summing to 44 s.", "Its runs, timed or not, include those on the perfect crystal, and any on an element, but not those behind its hull of competing phases."]}}